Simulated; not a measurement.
{"formula": "LuNbO4", "space_group": "P2/c", "property": "point defect", "of": {"defect": "N on O's site", "site": ["O", "4g", 0.2605, 0.4403, 0.9799]}, "method": {"name": "r²SCAN supercell at one k-point, searched from several starting structures in PBEsol, relaxed in VASP, given its energies by single points in our DFT code, corrected for its size, and set against HSE06's band edges", "program": "VASP 6.6.1 for the supercells' structures, with our DFT code for their energies, our DFT code for the band edges and the permittivity, and pydefect 0.10.1 for the correction", "known_error": "Twenty-four acceptors' levels were 0.26 eV from measured ones on average, and mostly too deep; formation energies were 0.5 eV off for Schottky and Frenkel pairs, nearly all in halides, and a like calculation of neutral oxygen vacancies was 0.8 eV off. All those tests but the oxygen vacancies' had VASP's energies for the supercells, and not our DFT code's. The cells weren't relaxed again in our DFT code, which would usually change the energies only slightly. A capture's relaxation and emission peak are more sensitive to that."}, "notes": ["No charge more positive than +3 was calculated, though it may reach one, so a level may be missing, and the formation energy too high. Only the nearest neighbours are listed, so longer bonds may be left out. In such a compound of Nb, HSE06's gap may be too wide as well as too narrow, and the levels' depths err with it. The edges' error also passes into the formation energies of charged states, and of those with a shallow or localised carrier.", "The remaining notes are on the crystal's structure and ground state.", "In a wide-gap oxide of Ti, V, Nb, Ta, Mo or W, the gap in r²SCAN is typically 0 to 15% below the measured edge of absorption, by our tests."], "caution": "Some of these results are doubtful; see the notes after them.", "values": {"host_band_gap_eV": 4.97, "stable_charges": null, "transition_levels": [{"charges": "+3/+2", "above_valence_band_eV": null, "below_conduction_band_eV": null}, {"charges": "+2/-1", "above_valence_band_eV": null, "below_conduction_band_eV": null}], "formation_energy_with_fermi_level_at_valence_band_top_eV": {"+3": null, "+2": null, "+1": null, "0": 2.62, "-1": 4.4}, "formation_energy_with_fermi_level_in_mid_gap_eV": 1.91, "growth_for_these_energies": {"favours_the_defect": "most", "chemical_potentials_from_elements_at_0_K_eV": {"N": -1.03, "O": -3.7}, "in_equilibrium_with": ["N₂ gas at 1000 K and 1 bar", "solid Lu₂O₃ from the Materials Project", "solid NbN from the Materials Project"]}, "unpaired_electrons": {"+3": null, "+2": null, "-1": 0}, "capture_of_a_carrier": {"charge_before": 0, "captures": "electron", "zero_phonon_line_eV": 3.2, "relaxation_energy_eV": 1.18, "mean_phonon_energy_meV": 57, "huang_rhys_factor": 20.6, "classical_barrier_to_nonradiative_capture_eV": 0.86, "emission_peak_if_radiative_eV": 2.01, "emission_width_at_300_K_eV": 0.68}}, "structure": {"cell": {"a": 5.051, "b": 5.358, "c": 5.246, "beta": 95.29}, "sites": [["Lu", "2e", 0, 0.2409, 0.25], ["Nb", "2f", 0.5, 0.7088, 0.25], ["O", "4g", 0.2503, 0.0744, 0.5891], ["O", "4g", 0.2605, 0.4403, 0.9799]], "relaxed_in": "r²SCAN", "starting_structure": "a calculated one from the Materials Project"}, "ground_state": {"method": "r²SCAN", "program": "our DFT code", "energy_above_hull_meV_per_atom": 0, "magnetic_order": "none"}, "notes_on_the_results": {"notes": ["Charges from +3 to −1 were calculated, in a supercell of 96 atoms whose images lie 10.7 Å apart. There, at one mean-value k-point, away from Γ, VASP relaxed 17 defect structures with PBEsol, and then, with r²SCAN, the best at each charge that the defect held. A relaxation stops, often at its first step in the second functional, once it is predicted to gain under 4 meV more in the first or 8 meV in the second, and that gain is counted. One that runs out of steps may have up to 50 meV left. The size correction (after Kumagai and Oba) uses a static permittivity of 15 to 23 by axis. Of two sites it is on the one that is lowest at a charge of −1, by 0.23 eV in PBEsol. Its other charges were started only there, and on another site its levels may differ.", "Aligned by the mean electrostatic potential, HSE06's valence-band top lies 0.74 eV below r²SCAN's, and its conduction-band bottom 0.44 eV above r²SCAN's, whose gap is 3.80 eV with the supercell's settings. Unless it is said below, a deep level stays put while those edges move, so its depth changes by that edge's shift.", "The formation energies and levels are from single points in our DFT code with r²SCAN, at the same k-point, on the structures that VASP relaxed: the perfect cell's and the defect's at charges of +3, +2, +1, 0 and −1. The elements' energies are our DFT code's too, as the chemical potentials are. The structures, the spins, the orbitals that decide which states count and the relaxation that follows a capture are VASP's. So are r²SCAN's own gap and band edges above, and the energy by which the perfect crystal traps a carrier, which therefore compares only roughly with the energies here.", "A charge between +2 and −1 may be stable too.", "At a charge of −1, it has 2 Nb at 1.92 to 2.14 Å and 2 Lu at 2.30 to 2.35 Å, where O had 2 Nb at 1.96 to 2.29 Å and 2 Lu at 2.29 to 2.41 Å. At a charge of +2, with one unpaired electron and 65% of the atoms' spin on one N, it has 1 O at 1.36 Å, 1 Nb at 2.06 Å and 1 Lu at 2.48 Å, where O had 2 Nb at 1.96 to 2.29 Å and 2 Lu at 2.29 to 2.41 Å (of which 1 Lu is now 2.78 Å away and 1 Nb is now 3.38 Å away), and lies 1.0 Å off the site. At a charge of +3, it has 2 O at 1.43 Å, 1 Nb at 2.13 Å and 1 Lu at 2.42 Å, where O had 2 Nb at 1.96 to 2.29 Å and 2 Lu at 2.29 to 2.41 Å (of which 1 Lu is now 3.50 Å away and 1 Nb is now 3.60 Å away), and lies 1.5 Å off the site.", "At a charge of 0 the defect can capture an electron from the conduction-band bottom, which frees 3.20 eV. The atoms then move, by 2.8 amu^½ Å in mass-weighted distance, and give 1.18 eV to phonons, so the emission peaks at 2.01 eV. Of that relaxation, 0.29 eV is the correction for the cell's size, mostly for the ions' polarisation beyond it. The motion and its forces are only those within the cell. By the forces that set off that motion, the phonons' mean energy is 57 meV, and so the Huang–Rhys factor is 21. That makes the band 0.61 eV wide at half its height in the cold, and 0.68 eV at 300 K. The two states' parabolas cross 0.86 eV up, which is the classical barrier to capture without light. Any error in HSE06's gap passes into these energies. This capture is at the level (0/−1), 1.78 eV above the valence-band top and 3.20 eV below the conduction-band bottom. That isn't among the levels above, since the state at a charge of 0 didn't come out stable. In that state, with one unpaired electron and 78% of the atoms' spin on one N and one O, it has 2 Nb at 1.98 to 2.23 Å, 1 O at 2.31 Å and 2 Lu at 2.40 to 2.46 Å, where O had 2 Nb at 1.96 to 2.29 Å, 2 Lu at 2.29 to 2.41 Å and 1 O at 2.49 Å. Stiff modes rule the phonons' mean energy, so the Huang–Rhys factor is a lower bound. The electron is taken from its band's edge, though by this method it first traps itself in this crystal, by 0.54 eV, which would lower the zero-phonon line by as much. In our tests in GaN, this method's emission peaks were 0.15 to 0.9 eV too low.", "N₂ and O₂ are taken as no richer than at 1000 K and 1 bar, and all else is at 0 K. With the Fermi level near enough to the valence-band top, or less than 0.57 eV below the conduction-band bottom, its energy is below zero, so it would form until it had pushed the Fermi level back.", "Another form of this crystal is 5 meV per atom lower, so this one may be unstable to a distortion that this supercell can't hold.", "With two or more holes, this defect may have a lower structure than the search found, since the atoms around it can then bond or move in more ways than were tried. So the values that this is likeliest to change aren't given, and the others are for the structures that were found."]}, "run_times": {"this_property": ["Our DFT code, r²SCAN single point (12 atoms, 72 k-points): 8 s on 4 vCPUs (Intel Xeon).", "Our DFT code, HSE06 single point with band energies (12 atoms, 40 k-points, bands at 3 k-points): 52 s on 16 vCPUs (AMD EPYC).", "Our DFT code, r²SCAN single point with band energies (12 atoms, 160 k-points, bands at 4 k-points): 13 s on 4 vCPUs (Intel Xeon).", "Our DFT code, r²SCAN DFPT Γ-point phonons, permittivity and Born charges with their ground state (12 atoms, 72 k-points, further k-points of its own for the field's response): 25 s on 16 vCPUs (AMD EPYC).", "pydefect, finite-size charge corrections, 20 runs: 2 to 4 s each on 4 vCPUs, summing to 57 s.", "Our DFT code, r²SCAN single point, 6 runs (96 atoms, 1 k-point): from 49 s to 3.4 min (spin-polarised) on 4 vCPUs (Intel Xeon), summing to 11 min.", "Its runs, timed or not, include those on the perfect crystal, and any on an element, but not those behind its hull of competing phases."]}}